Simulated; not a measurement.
{"material": "PdBe", "structure_type": "space group Pm-3m", "space_group": "Pm-3m (221)", "method": "Plane-wave PAW DFT, on a perfect, fully ordered crystal. r²SCAN, PBEsol and RPBE each relaxed it at 0 K within its space group, and searched its primitive cell for a lower electronic or magnetic state. Each keeps its own lattice. The main method is r²SCAN, whose lattice and moments any further method takes, with no such search. Spin–orbit coupling is left out unless it's named. The linearised Boltzmann equation was solved with harmonic phonons and their couplings from density-functional perturbation theory. It leaves out thermal expansion, anharmonicity, defects, and scattering by other electrons or by spins. A mean resistivity is that of the mean conductivity. A mean free path is the Fermi surface's ρλ over the resistivity, unless it's weighted by the current.", "lab_check": "This method missed its lab check. At room temperature the main method differed from the measured phonon-limited resistivities of 10 compounds by a factor of 1.6 on average (7 too low). Studies of one compound can differ by 70%. It differed from 16 less certain values, most of which include defects' resistance, by a factor of 1.9 on average (15 too low).", "conventional_cell_by_method": {"r²SCAN": {"a_A": 2.8129}, "PBEsol": {"a_A": 2.7977}, "RPBE": {"a_A": 2.8497}}, "primitive_cell_in_r²SCAN": {"vectors_A": [[2.8129, 0.0, 0.0], [0.0, 2.8129, 0.0], [0.0, 0.0, 2.8129]], "fractional_sites": [["Pd", 0.0, 0.0, 0.0], ["Be", 0.5, 0.5, 0.5]]}, "doubts": ["Some of these results are doubtful; see the notes after them."], "no_result_at_295_K": {"r²SCAN": "Its harmonic phonons have imaginary modes, of up to 2.4i meV, beside which the resistivity has no converged value. With any such modes left out, the bulk's mean came to 9.73 µΩ cm at 295 K, which may be far off.", "PBEsol": "Its harmonic phonons have imaginary modes, of up to 2.1i meV, beside which the resistivity has no converged value. With any such modes left out, the bulk's mean came to 9.14 µΩ cm at 295 K, which may be far off.", "RPBE": "Its harmonic phonons have imaginary modes, of up to 2.1i meV, beside which the resistivity has no converged value. With any such modes left out, the bulk's mean came to 10.5 µΩ cm at 295 K, which may be far off.", "r²SCAN with spin–orbit coupling": "Its harmonic phonons have imaginary modes, of up to 2.4i meV, beside which the resistivity has no converged value. With any such modes left out, the bulk's mean came to 9.91 µΩ cm at 295 K, which may be far off."}, "no_result_at_373_K": {"r²SCAN": "Its harmonic phonons have imaginary modes, of up to 2i meV, beside which the resistivity has no converged value. With any such modes left out, the bulk's mean came to 12.7 µΩ cm at 373 K, which may be far off.", "PBEsol": "Its harmonic phonons have imaginary modes, of up to 1.7i meV, beside which the resistivity has no converged value. With any such modes left out, the bulk's mean came to 11.9 µΩ cm at 373 K, which may be far off.", "RPBE": "Its harmonic phonons have imaginary modes, of up to 1.7i meV, beside which the resistivity has no converged value. With any such modes left out, the bulk's mean came to 13.7 µΩ cm at 373 K, which may be far off.", "r²SCAN with spin–orbit coupling": "Its harmonic phonons have imaginary modes, of up to 2i meV, beside which the resistivity has no converged value. With any such modes left out, the bulk's mean came to 12.9 µΩ cm at 373 K, which may be far off."}, "no_result_at_673_K": {"r²SCAN": "Its harmonic phonons have imaginary modes, of up to 0.85i meV, beside which the resistivity has no converged value. With any such modes left out, the bulk's mean came to 22.1 µΩ cm at 673 K, which may be far off.", "PBEsol": "Its harmonic phonons have imaginary modes, of up to 0.37i meV, beside which the resistivity has no converged value. With any such modes left out, the bulk's mean came to 20.8 µΩ cm at 673 K, which may be far off.", "RPBE": "Its harmonic phonons have imaginary modes, of up to 0.42i meV, beside which the resistivity has no converged value. With any such modes left out, the bulk's mean came to 23.9 µΩ cm at 673 K, which may be far off.", "r²SCAN with spin–orbit coupling": "Its harmonic phonons have imaginary modes, of up to 0.83i meV, beside which the resistivity has no converged value. With any such modes left out, the bulk's mean came to 22.5 µΩ cm at 673 K, which may be far off."}, "notes_on_the_results": {"doubts": ["Its lattice has imaginary harmonic phonons at 295 K in r²SCAN, PBEsol, RPBE and r²SCAN with spin–orbit coupling, of up to 2.4i meV. Whether the real crystal keeps this structure wasn't calculated."]}, "run_times": ["r²SCAN relaxation of the crystal, with a search for lower electronic states, in the DFT code (2 atoms): 19 s on 32 vCPUs (AMD EPYC 9755).", "PBEsol relaxation of the crystal, with a search for lower electronic states, in the DFT code (2 atoms): 13 s on 32 vCPUs (Intel Xeon).", "RPBE relaxation of the crystal, with a search for lower electronic states, in the DFT code (2 atoms): 25 s on 32 vCPUs (Intel Xeon).", "r²SCAN phonons and phonon-limited resistivity, in the DFT code, 3 runs (2 atoms): 26 to 55 s each on one H100.", "PBEsol phonons and phonon-limited resistivity, in the DFT code, 2 runs (2 atoms): 24 to 42 s each on one H100.", "RPBE phonons and phonon-limited resistivity, in the DFT code, 2 runs (2 atoms): 29 to 61 s each on one H100.", "r²SCAN with spin–orbit coupling phonons and phonon-limited resistivity, in the DFT code, 2 runs (2 atoms): 45 to 53 s each on one H100."]}